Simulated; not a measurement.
{"formula": "TaCoIrCu", "space_group": "F-43m", "property": "magnetocrystalline anisotropy and orbital moments", "method": {"name": "r²SCAN with spin–orbit coupling, in the projected form, by second variation, summed by tetrahedra", "program": "dft", "known_error": "On 20 ferromagnetic metals in our tests, given their measured structures and orders, it had the measured easy direction for 16 and the anisotropy constant within a factor of two for 10, but another order can reverse its sign. r²SCAN has no unique form for spins that can tilt. On 60 random magnets with small cells, in the DFT code but with smearing, older PAW data and coarser k-meshes, the spin–orbit part in its multicollinear form, which we trust less, differed from the projected form's by a median of 21%, and had the other sign for 6. In the projected form, second variation came within 10% of self-consistent runs for 56 of the 58 of those that had both."}, "notes": ["With so heavy an element, second variation can be a third off a self-consistent result.", "The anisotropy is for 0 K, and includes the dipolar energy. We haven't tested the orbital moments against measurements.", "The remaining notes are on the crystal's structure and ground state.", "r²SCAN puts the magnetic metals Cr, Fe and Co too low in energy beside many of their compounds, so one that has been made can seem unstable, most of all where that element is among its competing phases.", "A non-collinear magnetic order, of which none was calculated, may be lower.", "r²SCAN can give a metal moments that are too large, or that the real one lacks, and can choose the wrong order."], "caution": "The crystal's structure or ground state is in some doubt; see the notes after the results.", "structure": {"cell": {"a": 6.03}, "sites": [["Ta", "4a", 0, 0, 0], ["Co", "4c", 0.25, 0.25, 0.25], ["Ir", "4d", 0.75, 0.75, 0.75], ["Cu", "4b", 0.5, 0.5, 0.5]], "relaxed_in": "r²SCAN", "starting_structure": "a calculated one from the Alexandria database"}, "values": {"anisotropy_constant_MJ_per_m3": -2.37, "anisotropy_energy_meV_per_magnetic_atom": -0.81, "easy_plane_at_right_angles_to": "c", "direction_is_clear_of_the_k_point_error": true, "orbital_moments_μB": {"spins along c": {"Co": 0.069, "Ir": 0.041}, "spins along a": {"Co": 0.061, "Ir": 0.036}}}, "ground_state": {"method": "r²SCAN", "program": "dft", "energy_above_hull_meV_per_atom": 66, "magnetic_order": "antiferromagnetic"}, "notes_on_the_results": {"notes": ["In the calculated order, spins are opposed in 2/3 of the Co–Co pairs at 4.26 Å and in none at 6.03 Å. The real crystal's pattern can be another.", "Spin–orbit coupling is added to the collinear state by second variation. In r²SCAN the spin moments within atomic spheres are Co ±1.38, Ir ±0.21 μB.", "The spins lie in the plane at right angles to c. Along c they cost 0.81 meV per magnetic atom more, so K = −2.37 MJ/m³, to within about 0.16 from the k-points and how they are summed. The order has less symmetry than the crystal, and this is for the domain whose spins are reversed by the shortest step along [011] and kept by that along [110].", "In meV per magnetic atom, the energy along a less that along c is made of −0.69 from spin–orbit coupling in second variation with smearing, −0.11 from removing the smearing and −0.01 from the dipolar fields between the atoms (without a sample's shape). Half the change in each element's spin–orbit energy is Ta +0.39, Co −0.16, Ir −0.92, Cu +0.11. That splits what two elements cause together equally between them, and would add up to the first part if second order were exact.", "Orbital moments are means over a site's atoms, projected on orthogonalised (Löwdin) atomic orbitals, in second variation, and positive where parallel to the atom's spin.", "The dipolar part is summed over the spin density of the run without spin–orbit coupling. It leaves out each atom's field on itself, taking an atom to be all the points that lie nearest to it.", "In its projected form, r²SCAN sees the spin density only along the direction that is being tested, so a tilt of the spins away from that direction has no exchange field.", "The finest k-mesh has 11,664 points. The directions' energies are summed on it by tetrahedra, which have no smearing but converge more slowly with the k-mesh. The density, the spin and orbital moments and the elements' shares have a Gaussian smearing of 0.1 eV. The PAW data and the cutoff, of 627 eV, are the defaults of the DFT code.", "The remaining notes are on the crystal's structure and ground state.", "In its magnetic order, a distortion strains the crystal by up to 2.2%, which is averaged out in the structure that is given."]}, "run_times": {"this_property": ["r²SCAN single point (8 atoms, 432 k-points, spin-polarised): 2.3 min on 4 vCPUs (Intel Xeon).", "NumPy and SciPy, dipolar sum over the spin density: 8 s on 4 vCPUs (Intel Xeon).", "r²SCAN single point with force-theorem magnetic anisotropy, continued from the converged state, 2 runs (8 atoms, 432 k-points, spin-polarised): 14 min (3,456-point k-mesh for the non-self-consistent bands) and 31 min (11,664-point k-mesh for the non-self-consistent bands) on 4 vCPUs (Intel Xeon).", "Together these used 3.2 vCPU-hours."]}}